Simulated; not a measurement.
{"material": "amorphous Si₅₈Ba₂₆Zr₁₆ oxide", "family": "silicate glasses and oxynitrides", "design": {"base": "Si", "second": "Ba", "second_percent": 26, "third": "Zr", "third_percent": 16, "fourth": null, "fourth_percent": 0, "nitrogen": 0}, "nominal_atomic_percent": {"Ba": 9.49, "O": 63.5, "Si": 21.17, "Zr": 5.84}, "method": "The learned potential PET-MAD-S 1.6 cooled 6 melts of about 99 atoms (starting temperature 3800 to 4400 K) at 83 to 96 K/ps, with its pressure corrected to DFT's, to 45% of their starting temperature, and then to 300 K in a few ps. r²SCAN+rVV10 then relaxed each glass's atoms and volume at 0 K. Springs kept the hot anions from pairing. So fast a quench leaves more disorder than a real glass has, and the composition may really crystallise or unmix. VASP then calculated the cells in r²SCAN+rVV10 at one k-point, without spin. A learned potential proposes how the ions follow a strain or a field, and directions in which it slides are pinned. That can leave one cell's modulus a fifth too high. The moduli are Voigt's averages, an upper bound. Neighbours are counted within 1.32 times the cation's usual distance to its three nearest anions, and their means are over the cations. The mean bond length averages each kind of bond's median. The formation energy is from the elements' crystals and molecules, with no correction. The electrons' responses are plain r²SCAN's. The spectrum is of independent electrons on a finer mesh, with the empty bands raised by HSE06's shift. Tauc's line is fitted where α is 30,000 to 200,000 per cm, and no gap is given where it ends well below the cells' lowest transitions. The index is at 633 nm, from ε∞ in a finite field, with that spectrum's dispersion.", "check_against_measurements": {"summary": "Against measurements on dense films and bulk glasses of oxides and oxynitrides, this method's mean error, and its root-mean-square error in a change, were: density 1% low and 5% (45 cases); Young's modulus 18% low and 21% (29 cases); index 1% high and 3% (34 cases); dielectric constant κ 3% low and 37% (76 cases); Tauc gap 13% low and 23% (31 cases, and 1 with no value). Over amorphous materials of all sorts, they were 1% high and 2% for 50 bond lengths, and 1% high and 13% for 53 coordination numbers. No formation energy or thermal conductivity was compared.", "properties": {"density": {"bar": "met", "least_change_taken_as_resolved": "12%"}, "Young's modulus": {"bar": "missed, with an error in a change of 21% (23% among films), against a bar of 11% and 64% for predicting no change", "least_change_taken_as_resolved": "26%"}, "refractive index": {"bar": "missed, with an error in a change of 4.1% among films, against a bar of 3.5% and 19% for predicting no change", "least_change_taken_as_resolved": "7%"}, "dielectric constant κ": {"bar": "missed, with an error in a change of 37% (45% among films), against a bar of 15% and 90% for predicting no change", "least_change_taken_as_resolved": "57%"}, "Tauc gap": {"bar": "missed, with an error in a change of 23%, against a bar of 9% and 39% for predicting no change", "least_change_taken_as_resolved": "26%"}, "mean bond length": {"bar": "missed, with an error in a change of 2.7% among films, against a bar of 2% and 22% for predicting no change", "least_change_taken_as_resolved": "4%"}, "mean coordination number": {"bar": "missed, with an error in a change of 13% (15% among films), against a bar of 10% and 69% for predicting no change", "least_change_taken_as_resolved": "17%"}}}, "density_g_per_cm3": {"mean": 3.762, "standard_error": 0.034, "cells": 6}, "youngs_modulus_gpa": {"mean": 64.63, "standard_error": 1.459, "cells": 6}, "refractive_index": {"mean": 1.684, "standard_error": 0.003, "cells": 4}, "static_dielectric_constant": {"mean": 9.663, "standard_error": 0.357, "cells": 4}, "tauc_gap_ev": {"mean": 5.784, "standard_error": 0.039, "cells": 4}, "mean_coordination": {"mean": 5.253, "standard_error": 0.057, "cells": 6}, "mean_bond_length_angstrom": {"mean": 2.166, "standard_error": 0.014, "cells": 6}, "formation_energy_ev_per_atom": {"mean": -3.204, "standard_error": 0.003, "cells": 6}, "neighbours": {"Ba": {"O": {"number": 7.607, "median_distance_angstrom": 2.831}}, "O": {"Ba": {"number": 1.127, "median_distance_angstrom": 2.831}, "Si": {"number": 1.333, "median_distance_angstrom": 1.629}, "Zr": {"number": 0.556, "median_distance_angstrom": 2.105}}, "Si": {"O": {"number": 4.0, "median_distance_angstrom": 1.629}}, "Zr": {"O": {"number": 6.0, "median_distance_angstrom": 2.105}}}, "spectrum": {"note": "Near and below the gap it includes the defect states that so fast a quench leaves.", "photon_energy_ev": [4.8, 5.3, 5.8, 6.3, 6.8, 7.3, 7.8, 8.3, 8.8], "epsilon_2": [0.0, 0.001, 0.026, 0.162, 0.515, 0.985, 1.55, 1.812, 2.048]}, "notes_on_the_results": {"remarks": ["HSE06's highest filled and lowest empty levels at Γ, which may be a defect's, lie 5.59, 5.20, 5.67, 5.48 eV apart in the cells. It puts the six levels on each side of the gap 1.17 eV further apart, on average, than r²SCAN does.", "Tauc's line is fitted to the cells' mean r²SCAN spectrum of independent electrons, raised by that much, where α is 30,000 to 200,000 cm⁻¹. α first reaches 10,000 cm⁻¹ at 6.00 eV and 100,000 cm⁻¹ at 6.90 eV.", "The cells' own indices are 1.680, 1.677, 1.686, 1.691, and those cells' mean density is 3.788 g/cm³."]}, "run_times": ["melt and quench on the learned potential PET-MAD-S 1.6 (with VASP's single points, to correct its pressure), 6 runs (98 to 101 atoms): 8,171 to 10,691 s each on 4 vCPUs (AMD EPYC).", "r²SCAN+rVV10 relaxation in VASP, 6 runs (98 to 101 atoms): 272 to 2,135 s each on 16 vCPUs (AMD EPYC).", "r²SCAN response to a field in VASP, 4 runs (98 to 101 atoms): 1,165 to 2,650 s each on 16 vCPUs (AMD EPYC).", "r²SCAN+rVV10 force constants in VASP, 4 runs (98 to 101 atoms): 494 to 803 s each on 16 vCPUs (AMD EPYC).", "r²SCAN+rVV10 elastic constants in VASP, 6 runs (98 to 101 atoms): 1,061 to 1,335 s each on 16 vCPUs (AMD EPYC).", "HSE06 levels in VASP, 4 runs (98 to 101 atoms): 271 to 303 s each on 16 vCPUs (AMD EPYC).", "r²SCAN optical spectrum in VASP, 4 runs (98 to 101 atoms): 523 to 1,215 s each on 16 vCPUs (AMD EPYC, Intel Xeon)."]}